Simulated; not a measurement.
{"formula": "YScO2Te", "space_group": "P2_1/m", "property": "spin–orbit splittings at the band edges", "method": {"name": "r²SCAN with spin–orbit coupling", "program": "dft", "known_error": "In our tests on 11 semiconductors with no atom heavier than tellurium, r²SCAN's split-off energies were typically 5% under the measured ones (in Carrier and Wei, arXiv:cond-mat/0403409), while its gaps are usually too narrow, and its spin splittings have had only one test against measurement (Sakano et al., arXiv:1205.3005)."}, "notes": ["The bands, and so the gap, were made self-consistent with spin–orbit coupling, with no atom moved.", "The crystal has an inversion, which with time reversal keeps every level twofold, so no band's spins are split.", "Coordinates of k are in the reciprocal axes of the conventional cell.", "The remaining notes are on the crystal's structure and ground state.", "The gap in r²SCAN is typically 20 to 30% too narrow, by our tests."], "values": {"r²SCAN_gap_without_the_coupling_eV": 1.63, "r²SCAN_gap_with_the_coupling_eV": 1.54, "valence_top_at": "Γ", "conduction_bottom_at": "near k = (0.5, 0.46, −0.5)", "valence_spin_splitting_meV": 0, "valence_spin_splitting_coefficient_α_eV_Å": 0, "conduction_spin_splitting_meV": 0, "conduction_spin_splitting_coefficient_α_eV_Å": 0}, "structure": {"cell": {"a": 6.634, "b": 3.987, "c": 7.454, "beta": 108.28}, "sites": [["Y", "2e", 0.177, 0.25, 0.4276], ["Sc", "2e", 0.1423, 0.25, 0.9147], ["O", "2e", 0.982, 0.25, 0.6309], ["O", "2e", 0.9812, 0.25, 0.1092], ["Te", "2e", 0.5409, 0.25, 0.2455]], "relaxed_in": "r²SCAN", "starting_structure": "a calculated one from the Alexandria database"}, "ground_state": {"method": "r²SCAN", "program": "dft", "energy_above_hull_meV_per_atom": 4, "magnetic_order": "none"}, "notes_on_the_results": {"notes": ["Without the coupling, neither edge is a threefold level that lies clear of the other bands, so no split-off energy is given."]}, "run_times": {"this_property": ["r²SCAN+SOC single point with band energies (10 atoms, 50 k-points, with a search for the band edges over many further k-points): 16 s on 16 vCPUs (AMD EPYC)."]}}